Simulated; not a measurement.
{"formula": "BiPdTe", "space_group": "P2_13", "property": "surface energy and work function", "of": {"face": "(1 1 0)", "termination": "half a plane of Te, with BiPd2Te at 1.16 Å beneath it as cut"}, "method": {"name": "r²SCAN+rVV10 on a slab", "program": "dft", "known_error": "In our r²SCAN tests, work functions were 0.2 eV too low on average and up to 0.7 (37 faces of 16 crystals), and five elements' mean surface energies within 21% of measurement; compounds' are untested."}, "notes": ["The surface stress is rough: in our test on one face of a metal, it went from 0.8 to 1.9 N/m with the mesh and the thickness.", "The cut leaves half of one plane on each side, and a face that ends in a whole plane can have very different values.", "The cut breaks 6.3 Pd–Te (2.75 Å), 3.2 Bi–Pd (2.78 Å) and 3.2 Bi–Te (2.98 Å) bonds per nm², besides 12.6 Bi–Te (3.69 to 3.75 Å) contacts, for the two new faces together.", "The slab is bare and stoichiometric. A learned potential (PET-OMat) chose its cut and starting positions, from which r²SCAN+rVV10 relaxed it. A reconstruction may have been missed, and no other thickness was tried.", "The values leave out spin–orbit coupling."], "values": {"surface_energy_J_per_m2": 0.86, "work_function_eV": 4.87, "tensile_surface_stress_averaged_over_directions_N_per_m": 1.3, "outer_atoms_move_out_from_slab_middle_A": {"Te": -0.09}}, "structure": {"cell": {"a": 6.688}, "sites": [["Bi", "4a", 0.3688, 0.3688, 0.3688], ["Pd", "4a", 0.0038, 0.0038, 0.0038], ["Te", "4a", 0.626, 0.626, 0.626]], "relaxed_in": "r²SCAN+rVV10", "starting_structure": "a calculated one from the Materials Project", "slab": {"atoms": 36, "thickness_A": 14.2, "surface_cell": {"a": 6.69, "b": 9.46, "gamma": 90.0}}}, "ground_state": {"method": "r²SCAN+rVV10", "program": "dft", "energy_above_hull_meV_per_atom": 0, "magnetic_order": "none"}, "notes_on_the_results": {"notes": ["Another cut of this face gives 0.84 J/m².", "Another cut of this face gives 0.86 J/m²."]}, "run_times": {"this_property": ["The learned potential PET-OMat, first guess at the structure, which DFT may not use (12 atoms): 11 s on 4 vCPUs (AMD EPYC).", "The learned potential PET-OMat, screening and relaxations of candidate slabs, 3 runs (at most 112 atoms): from 1.9 min (1 face) to 5.0 min (7 faces) on 16 vCPUs (AMD EPYC), summing to 9.1 min.", "r²SCAN+rVV10 relaxation in a fixed cell, 7 runs (cell with vacuum): from 47 s (36 atoms, 16 k-points, 5 steps) to 7.6 min (72 atoms, 12 k-points, 8 steps) on 16 vCPUs (AMD EPYC), summing to 22 min.", "r²SCAN+rVV10 single point, 11 runs: from 32 s (12 atoms, 810 k-points) to 4.9 min (72 atoms, 24 k-points, cell with vacuum) on 16 vCPUs (AMD EPYC), summing to 21 min.", "Together these used 14 vCPU-hours.", "These runs were for 7 cuts of its faces together."]}}